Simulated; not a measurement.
{"formula": "Sc2Se3", "space_group": "R-3c", "property": "refractive index and optical absorption", "method": {"name": "r²SCAN by independent particles, moved to HSE06's gap, without excitons, local fields, phonons or spin–orbit coupling", "program": "dft", "known_error": "In our tests on 54 crystals with direct gaps over 1.2 eV, it missed the refractive index measured below the gap by 3% on average, while Abbe numbers were about a quarter too high, and absorption near the edge was often only half the measured."}, "notes": ["The onsets share the error of HSE06's gap. In our tests on 150 semiconductors to which it gave 1 to 4 eV, HSE06 missed the measured gap by 0.3 eV on average, and was up to about 1 eV too narrow in ionic ones.", "The remaining notes are on the crystal's structure and ground state.", "The gap in r²SCAN is typically 20 to 30% too narrow, by our tests."], "caution": "Some of these results are doubtful; see the notes after them.", "structure": {"cell": {"a": 6.745, "c": 18.49}, "sites": [["Sc", "12c", 0, 0, 0.1561], ["Se", "18e", 0.3129, 0, 0.25]], "relaxed_in": "r²SCAN", "starting_structure": "a calculated one from the Alexandria database"}, "values": {"refractive_index_at_long_wavelengths": 2.83, "electronic_permittivity": 8.02, "refractive_index_at_589_nm": 3.33, "refractive_index_at_589_nm_by_polarisation": {"across c": 3.27, "along c": 3.46}, "birefringence_at_long_wavelengths": 0.034, "birefringence_at_589_nm": 0.185, "abbe_number": null, "onset_of_direct_absorption_at_1_per_μm_eV": 2.2, "onset_above_band_gap_eV": 0.19, "onset_of_direct_absorption_at_10_per_μm_eV": 2.59, "direct_absorption_at_589_nm_per_μm": 0, "efficiency_of_an_ideal_solar_cell_0.5_μm_thick_by_direct_absorption_percent": 16.9}, "ground_state": {"method": "r²SCAN", "program": "dft", "energy_above_hull_meV_per_atom": 46, "magnetic_order": "none"}, "notes_on_the_results": {"notes": ["Every transition is moved up by 0.59 eV, which makes the least direct gap 2.13 eV, as in HSE06. The band gap in HSE06 is 2.01 eV, and without phonons nothing is absorbed between the two.", "The transition across r²SCAN's least direct gap, at Γ, is allowed: its Kane energy 2|p|²/m is 1.14 eV, as a mean over polarisations (0.00 across c and 3.4 along c).", "Some polarisation reaches 1 per μm at 2.14 eV, and at 2.31 eV all of them do, a spread of 0.17 eV. By axis, it is first reached at 2.31 eV across c and 2.14 eV along c.", "Up to 9 eV, the mean ε₂, smoothed by 0.1 eV, has peaks of 11 at 3.4 eV and 8.4 at 5.7 eV.", "The mean index rises by 0.7096 from 656 to 486 nm, for an Abbe number of 3.3, which doesn't count, since the crystal absorbs at or near those wavelengths.", "Sunlight (AM1.5G) offers 14.5 mA/cm² above the band gap of 2.01 eV, of which a film 500 nm thick on a mirror, with no reflection at its front, absorbs 10.8 by direct transitions. With only the radiative loss of a perfect absorber with that gap, a film's efficiency would be 16.9%.", "Spin–orbit coupling, which is left out, narrows the least direct gap by 0.13 eV, and may move the onsets by as much. The absorption at 589 nm could then be much stronger.", "The remaining notes are on the crystal's structure and ground state.", "The crystal lies 46 meV per atom above another structure of this formula, one from the Materials Project in space group Fddd."]}, "run_times": {"this_property": ["HSE06 single point with band energies (10 atoms, 4×4×4 k-mesh, bands at 2 k-points): 43 s on 16 vCPUs (Intel Xeon).", "r²SCAN single point with independent-particle optics (10 atoms, 108 k-points, 135 bands, k·p interpolation between the k-points): 2.1 min on 4 vCPUs (Intel Xeon).", "r²SCAN single point with independent-particle optics (10 atoms, 108 k-points, 1 k-point for the optics, 38 empty bands): 31 s on 4 vCPUs (Intel Xeon).", "Together these used 22 vCPU-minutes."]}}